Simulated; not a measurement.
{"formula": "ZrMoO4", "space_group": "C2/m", "property": "Bader charges", "method": {"name": "r²SCAN+U (U = 2.7 eV on Mo), with Bader's analysis of the density", "program": "our DFT code", "known_error": "In our tests on over 100 crystals, our DFT code's and VASP's mean charges of an element differed by 0.01 e in the median, and by about 0.3 e at most, in perchlorates, where our DFT code's match a calculation with all the electrons."}, "notes": ["A Bader charge is not an oxidation state: in a salt it's usually smaller, and in an alloy it also counts how the atoms share the space.", "Our own script averages the atoms' charges, and gives any maximum of the density on a bond between two like atoms of a non-metal or metalloid to those atoms.", "The remaining notes are on the crystal's structure and ground state.", "The gap in r²SCAN+U may be too narrow, but a U on Mo or W can also open a gap in a crystal that is really a metal.", "r²SCAN+U can choose the wrong magnetic order, or give one to a crystal that really has none.", "With a U, an order of the d orbitals can distort a crystal far more than it really does."], "caution": "The crystal's structure or ground state is in some doubt; see the notes after the results.", "values": {"mean_charges_e": {"Zr": 2.71, "Mo": 2.4, "O": -1.28}, "mean_basin_volumes_Å3": {"Zr": 10.1, "Mo": 10.9, "O": 13.2}}, "structure": {"cell": {"a": 6.772, "b": 6.723, "c": 3.236, "beta": 91.34}, "sites": [["Zr", "2a", 0, 0, 0], ["Mo", "2d", 0, 0.5, 0.5], ["O", "4h", 0, 0.1984, 0.5], ["O", "4i", 0.3116, 0, 0.0122]], "relaxed_in": "r²SCAN+U (U = 2.7 eV on Mo)", "starting_structure": "a calculated one from the Alexandria database"}, "ground_state": {"method": "r²SCAN+U", "program": "our DFT code", "energy_above_hull_meV_per_atom": 67, "magnetic_order": "antiferromagnetic"}, "notes_on_the_results": {"notes": ["The remaining notes are on the crystal's structure and ground state.", "The crystal's relaxation began in space group Cmmm with 6 atoms in the primitive cell, and didn't keep that symmetry.", "A U works against bonds between atoms of Mo or W, and favours moments in their place: in our tests with r²SCAN, it removed the pairs of MoO₂'s measured structure, and took the real La₂Mo₂O₇ from 9 to 67 meV per atom above the hull. Here such atoms have moments and lie near enough to bond, so those moments, the structure and any gap may be false, and the crystal may seem more stable than it is."]}, "run_times": {"this_property": ["Our DFT code, r²SCAN+U single point with Bader charges (12 atoms, 256 k-points, spin-polarised): 25 s on 16 vCPUs (AMD EPYC)."]}}